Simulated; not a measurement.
{"formula": "Cs2NaBP2", "space_group": "C2/m", "property": "refractive index and optical absorption", "method": {"name": "r²SCAN+rVV10 by independent particles, moved to HSE06's gap, without excitons, local fields, phonons or spin–orbit coupling", "program": "dft", "known_error": "In our tests on 54 crystals with direct gaps over 1.2 eV, it missed the refractive index measured below the gap by 3% on average, while Abbe numbers were about a quarter too high, and absorption near the edge was often only half the measured."}, "notes": ["Local fields, which are strong in a molecule or a molecular ion, would lower the index most along its bonds, and can halve the birefringence.", "The onsets share the error of HSE06's gap. In our tests on 150 semiconductors to which it gave 1 to 4 eV, HSE06 missed the measured gap by 0.3 eV on average, and was up to about 1 eV too narrow in ionic ones.", "Coordinates of k are in the reciprocal axes of the conventional cell.", "The remaining notes are on the crystal's structure and ground state.", "The gap in r²SCAN+rVV10 is typically 20 to 30% too narrow, by our tests."], "structure": {"cell": {"a": 12.627, "b": 5.332, "c": 12.615, "beta": 118.12}, "sites": [["Cs", "4i", 0.0909, 0, 0.4021], ["Cs", "4i", 0.332, 0, 0.8198], ["Na", "4i", 0.3388, 0, 0.1234], ["B", "2a", 0, 0, 0], ["B", "2d", 0, 0.5, 0.5], ["P", "4i", 0.0899, 0, 0.9263], ["P", "4i", 0.3637, 0, 0.3638]], "relaxed_in": "r²SCAN+rVV10", "starting_structure": "a calculated one from the Alexandria database"}, "values": {"refractive_index_at_long_wavelengths": 2.22, "electronic_permittivity": 4.94, "refractive_index_at_589_nm": 2.49, "refractive_index_at_589_nm_by_polarisation": {"along b": 2.14, "at 47° from c": 2.62, "at 19° from a": 2.68}, "birefringence_at_long_wavelengths": 0.317, "birefringence_at_589_nm": 0.541, "abbe_number": null, "onset_of_direct_absorption_at_1_per_μm_eV": 2.65, "onset_above_band_gap_eV": 0.21, "onset_of_direct_absorption_at_10_per_μm_eV": 2.79, "direct_absorption_at_589_nm_per_μm": 0, "efficiency_of_an_ideal_solar_cell_0.5_μm_thick_by_direct_absorption_percent": 8.8}, "ground_state": {"method": "r²SCAN+rVV10", "program": "dft", "energy_above_hull_meV_per_atom": 0, "magnetic_order": "none"}, "notes_on_the_results": {"notes": ["Every transition is moved up by 0.41 eV, which makes the least direct gap 2.63 eV, as in HSE06. The band gap in HSE06 is 2.43 eV, and without phonons nothing is absorbed between the two.", "The transition across r²SCAN+rVV10's least direct gap, at the zone-boundary point k = (0.5, 0.5, −0.5), is weak: its Kane energy 2|p|²/m is 0.91 eV, as a mean over polarisations. The first transition at that point whose mean Kane energy is 1 eV or more lies 0.10 eV higher.", "Some polarisation reaches 1 per μm at 2.63 eV, and at 2.74 eV all of them do, a spread of 0.11 eV. The first polarisation lies perpendicular to the ab plane and the last along b, 90° apart.", "Up to 10 eV, the mean ε₂, smoothed by 0.1 eV, has peaks of 6.3 at 3.1 eV, 4.7 at 4.8 eV, 4.4 at 5.4 eV and 4.1 at 7.1 eV.", "The mean index rises by 0.3864 from 656 to 486 nm, for an Abbe number of 3.9, which doesn't count, since the crystal absorbs at or near those wavelengths.", "Sunlight (AM1.5G) offers 7.1 mA/cm² above the band gap of 2.43 eV, of which a film 500 nm thick on a mirror, with no reflection at its front, absorbs 4.5 by direct transitions. With only the radiative loss of a perfect absorber with that gap, a film's efficiency would be 8.8%."]}, "run_times": {"this_property": ["HSE06 single point with band energies (12 atoms, 30 k-points, bands at 8 k-points): 16 s on 16 vCPUs (AMD EPYC).", "r²SCAN+rVV10 single point with independent-particle optics (12 atoms, 64 k-points, 106 bands, k·p interpolation between the k-points): 54 s on 4 vCPUs (AMD EPYC).", "r²SCAN+rVV10 single point with independent-particle optics (12 atoms, 64 k-points, 1 k-point for the optics, 24 empty bands): 36 s on 4 vCPUs (AMD EPYC).", "Together these used 10 vCPU-minutes."]}}